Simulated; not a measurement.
{"formula": "Cs2ThTe3", "space_group": "C2/m", "property": "spin–orbit splittings at the band edges", "method": {"name": "r²SCAN with spin–orbit coupling", "program": "dft", "known_error": "In our tests on 11 semiconductors with no atom heavier than tellurium, r²SCAN's split-off energies were typically 5% under the measured ones (in Carrier and Wei, arXiv:cond-mat/0403409), while its gaps are usually too narrow, and its spin splittings have had only one test against measurement (Sakano et al., arXiv:1205.3005)."}, "notes": ["The bands, and so the gap, were made self-consistent with spin–orbit coupling, with no atom moved.", "The crystal has an inversion, which with time reversal keeps every level twofold, so no band's spins are split.", "Coordinates of k are in the reciprocal axes of the conventional cell.", "The remaining notes are on the crystal's structure and ground state.", "The gap in r²SCAN+rVV10 is typically 20 to 30% too narrow, by our tests.", "With spin–orbit coupling a gap in r²SCAN+rVV10 is usually too narrow, so it needn't be nearer the real one than the gap without."], "values": {"r²SCAN_gap_without_the_coupling_eV": 2.35, "r²SCAN_gap_with_the_coupling_eV": 2.24, "valence_top_at": "Γ", "conduction_bottom_at": "zone-boundary point k = (0, 1, 0)", "valence_spin_splitting_meV": 0, "valence_spin_splitting_coefficient_α_eV_Å": 0, "conduction_spin_splitting_meV": 0, "conduction_spin_splitting_coefficient_α_eV_Å": 0}, "structure": {"cell": {"a": 8.427, "b": 14.518, "c": 9.257, "beta": 107.7}, "sites": [["Cs", "2a", 0, 0, 0], ["Cs", "2d", 0, 0.5, 0.5], ["Cs", "4g", 0, 0.3529, 0], ["Th", "4h", 0, 0.1687, 0.5], ["Te", "4i", 0.1848, 0, 0.6958], ["Te", "8j", 0.2379, 0.1919, 0.2944]], "relaxed_in": "r²SCAN+rVV10", "starting_structure": "a calculated one, made by putting other elements into a structure from the Materials Project or the Crystallography Open Database and relaxing it with the learned potential PET-OMat"}, "ground_state": {"method": "r²SCAN+rVV10", "program": "dft", "energy_above_hull_meV_per_atom": 0, "magnetic_order": "none"}, "notes_on_the_results": {"notes": ["Without the coupling, neither edge is a threefold level that lies clear of the other bands, so no split-off energy is given."]}, "run_times": {"this_property": ["r²SCAN single point, 2 runs (12 atoms): 13 s (3×3×3 k-mesh) and 33 s (84 k-points) on 4 vCPUs (Intel Xeon).", "r²SCAN single point with band energies, 2 runs (12 atoms, 3×3×3 k-mesh): 15 s (bands at 59 k-points) and 18 s (bands at 69 k-points) on 16 vCPUs (Intel Xeon).", "r²SCAN single point with band energies (12 atoms, 3×3×3 k-mesh, bands at 17 k-points): 24 s on 4 vCPUs (Intel Xeon).", "r²SCAN+SOC single point with band energies (12 atoms, 3×3×3 k-mesh, with a search for the band edges over many further k-points): 26 s on 16 vCPUs (Intel Xeon).", "Together these used 20 vCPU-minutes."]}}